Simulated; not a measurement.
{"formula": "La2Si3O9", "space_group": "P6_3/m", "property": "lattice thermal conductivity", "of": {"temperature_K": 300}, "method": {"name": "the phonons' Boltzmann equation with three-phonon, four-phonon and isotope scattering, and wave-like tunnelling between branches, on forces from r²SCAN", "program": "The DFT code, phono3py 4.13 and FourPhonon 1.3, with our own scripts for the force constants", "known_error": "In our test of r²SCAN near 300 K on 44 crystals that are bonded in three dimensions, it lay typically 13% above single crystals' measured values and 50% above polycrystals', and one in ten was off by a factor of 2."}, "notes": ["The crystal is taken as perfectly ordered, and any mixing of its elements on one kind of site, as in a solid solution, would usually lower the conductivity, and greatly if their masses differ widely.", "The conductivity is a mean over directions, for the perfect lattice as it is at 0 K, whether or not that survives to this temperature.", "The force constants were fitted to the forces in 50 randomly displaced supercells, with Born charges found by perturbation theory with r²SCAN.", "The strongest bonds set the cubic forces' share, which says little of a loosely held atom.", "The carriers' medians are weighted by the heat that each mode carries, and that of the free path needn't be the product of the other two. These medians follow whichever modes still carry the heat, so more scattering can raise them.", "Branches are counted from the lowest at each wavevector.", "The phonons' mesh has 245 wavevectors, and a listed mode's share of the heat is that of all its equivalent wavevectors together. The modes nearest Γ also stand for the longer waves that the mesh misses, so their shares, and those of the lowest frequencies, depend on the mesh.", "Tunnelling between branches is in the conductivity, and is left out of the shares of the heat and of the medians.", "The grains' walls are taken to scatter every phonon. The values by axis within one grain have the bulk crystal's tunnelling.", "An element's sites are numbered in the order in which the structure lists them.", "Wavevectors q are in the reciprocal axes of the conventional cell.", "The remaining notes are on the crystal's structure and ground state.", "The gap in r²SCAN is typically 20 to 30% too narrow, by our tests."], "caution": "The crystal's structure or ground state is in some doubt; see the notes after the results.", "structure": {"cell": {"a": 6.786, "c": 10.161}, "sites": [["La", "4f", "1/3", "2/3", 0.0272], ["Si", "6h", 0.2738, 0.0398, 0.25], ["O", "6h", 0.0338, 0.7938, 0.25], ["O", "12i", 0.0419, 0.6362, 0.6175]], "relaxed_in": "r²SCAN", "starting_structure": "a calculated one from the Materials Project"}, "values": {"conductivity_W_per_m_K": 3.1, "conductivity_by_axis_W_per_m_K": {"a": 3.1, "b": 3.1, "c": 2.9}, "isotopically_pure_conductivity_W_per_m_K": 3.1, "conductivity_in_100_nm_grains_W_per_m_K": 2.4, "conductivity_by_axis_within_one_100_nm_grain_W_per_m_K": {"a": 2.5, "b": 2.5, "c": 2.2}, "frequency_below_which_heat_is_carried_in_100_nm_grains_cm-1": {"50%": 70, "90%": 399}, "percent_of_heat_by_the_lowest_three_branches_in_100_nm_grains": 44, "lattice_thermal_diffusivity_mm2_per_s": 1.6, "isochoric_heat_capacity_MJ_per_m3_K": 1.94, "heat_carriers": {"median_free_path_nm": 15, "median_speed_km_per_s": 2.3, "median_lifetime_ps": 6.3, "percent_of_heat_capacity_that_carries_half_the_heat": 1.6}, "frequency_below_which_heat_is_carried_cm-1": {"50%": 56, "90%": 316}, "percent_of_heat_by_frequency_cm-1": {"0 to 50": 49, "50 to 100": 19, "100 to 150": 11, "150 to 200": 6, "200 to 250": 2, "250 to 300": 3, "300 to 350": 1, "350 to 400": 1, "400 to 450": 3, "over 450": 5}, "percent_of_heat_by_branch": {"1": 13, "2": 23, "3": 19, "4": 4, "5": 6, "6": 2, "7 to 84": 34}, "modes_that_carry_the_most_heat": [{"branch": 2, "at": "q = (1/7, 0, 1/5)", "equivalent_wavevectors": 12, "frequency_cm-1": 31, "speed_km_per_s": 2.8, "lifetime_ps": 37, "percent_of_heat": 8.6}, {"branch": 3, "at": "q = (1/7, 0, 0)", "equivalent_wavevectors": 6, "frequency_cm-1": 40, "speed_km_per_s": 4.6, "lifetime_ps": 16, "percent_of_heat": 5.9}, {"branch": 2, "at": "q = (1/7, 0, 0)", "equivalent_wavevectors": 6, "frequency_cm-1": 24, "speed_km_per_s": 2.9, "lifetime_ps": 40, "percent_of_heat": 5.7}, {"branch": 3, "at": "q = (1/7, 0, 1/5)", "equivalent_wavevectors": 12, "frequency_cm-1": 48, "speed_km_per_s": 4.0, "lifetime_ps": 8.9, "percent_of_heat": 4.0}, {"branch": 1, "at": "q = (1/7, 0, 1/5)", "equivalent_wavevectors": 12, "frequency_cm-1": 28, "speed_km_per_s": 2.4, "lifetime_ps": 19, "percent_of_heat": 3.1}, {"branch": 3, "at": "q = (0, 0, 1/5)", "equivalent_wavevectors": 2, "frequency_cm-1": 33, "speed_km_per_s": 4.9, "lifetime_ps": 25, "percent_of_heat": 2.9}, {"branch": 2, "at": "q = (1/7, 0, 2/5)", "equivalent_wavevectors": 12, "frequency_cm-1": 43, "speed_km_per_s": 2.3, "lifetime_ps": 14, "percent_of_heat": 1.8}, {"branch": 1, "at": "q = (1/7, 0, 0)", "equivalent_wavevectors": 6, "frequency_cm-1": 19, "speed_km_per_s": 2.3, "lifetime_ps": 17, "percent_of_heat": 1.5}], "heat_capacity_weighted_anharmonic_linewidth_percent_of_frequency": 2.0, "cubic_forces_at_classical_thermal_displacements_percent_of_harmonic": 13, "four_phonon_percent_of_heat_carrying_phonons_scattering": 14, "tunnelling_percent_of_conductivity": 11}, "ground_state": {"method": "r²SCAN", "program": "dft", "energy_above_hull_meV_per_atom": 43, "magnetic_order": "none"}, "notes_on_the_results": {"notes": ["The conductivity would be 17% higher without four-phonon scattering, and unchanged in the relaxation-time approximation.", "Our own correction for the longest sound waves, which phono3py's mesh samples poorly, gives 12% of the conductivity.", "Tunnelling isn't calculated again for the mean values without four-phonon scattering, with one isotope of each element and in grains, but is held at 0.33 W/(m K).", "By the fitted force constants, the lowest optical mode at Γ is 71 cm⁻¹, moving the atoms mostly perpendicular to c, with 82% of its kinetic energy on La and 18% on O; and the lowest mode of the waves that double the cell, at A, is 44 cm⁻¹, moving the atoms mostly perpendicular to c, with 62% of its kinetic energy on La, 27% on O (17% on O2) and 12% on Si.", "A separate calculation of its harmonic spectrum, by frozen waves, found no imaginary mode at its own wavevectors.", "The remaining notes are on the crystal's structure and ground state.", "Learned potentials relaxed some other structures of this formula and put them higher, and DFT didn't calculate them, so one may still be lower."]}, "run_times": {"this_property": ["Drawing of randomly displaced supercells: 2 s on 4 vCPUs (Intel Xeon).", "r²SCAN single point, 44 runs: from 10 s (140 atoms, 1 k-point) to 40 s (140 atoms, 4 k-points) on 16 vCPUs (AMD EPYC), summing to 13 min.", "r²SCAN single point, 10 runs: from 13 s (84 atoms, 1 k-point) to 27 s (112 atoms, 1 k-point) on 4 vCPUs (AMD EPYC), summing to 3.2 min.", "r²SCAN DFPT permittivity and Born charges with their ground state (28 atoms, 48 k-points, further k-points of its own for the field's response): 12 s on 16 vCPUs (AMD EPYC).", "phono3py and FourPhonon, phonon Boltzmann transport with three-phonon scattering and randomly sampled four-phonon processes, after a fit of force constants to given forces (28 atoms, 245 three-phonon q-points): 3.4 min on 16 vCPUs (Intel Xeon).", "Together these used 4.5 vCPU-hours."]}}